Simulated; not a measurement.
{"formula": "CrF3", "space_group": "Pm-3m", "property": "effective masses", "method": {"name": "r²SCAN+U without spin–orbit coupling or phonons, as the bare bands' conductivity masses, averaged over each edge's carriers at 300 K", "program": "The DFT code and BoltzTraP2 26.3.1"}, "notes": ["The distance to the next band is the least at one k-point, among the states within 0.1 eV of the edge.", "The moments are held in their order, which a real crystal may have lost at 300 K. Another order, even of nearly the same energy, can halve or double a heavy mass.", "These masses can depend strongly on the U, and with the same U two codes differed by a quarter in one of our tests. Real carriers in such a crystal may hop as small polarons, which are left out.", "The remaining notes are on the crystal's structure and ground state.", "In our tests on five chlorides and bromides, the gap in r²SCAN with a U was up to 1.5 eV too narrow. We have tested no fluoride, whose gap may be several eV too narrow.", "r²SCAN+U can choose the wrong magnetic order, or give one to a crystal that really has none."], "caution": "Some of these results are doubtful; see the notes after them.", "values": {"electron_mass_mₑ": 1.2, "electron_density_of_states_mass_mₑ": 7.3, "effective_density_of_conduction_states_at_300_K_per_cm3": 4.9e+20, "distance_to_the_next_conduction_band_of_its_spin_eV": 0.0, "hole_mass_mₑ": 5.2, "hole_density_of_states_mass_mₑ": 23, "effective_density_of_valence_states_at_300_K_per_cm3": 2.7e+21, "distance_to_the_next_valence_band_of_its_spin_eV": 0.0}, "structure": {"cell": {"a": 3.811}, "sites": [["Cr", "1a", 0, 0, 0], ["F", "3d", 0.5, 0, 0]], "relaxed_in": "r²SCAN+U (U = 1 eV on Cr)", "starting_structure": "a calculated one from the Alexandria database"}, "ground_state": {"method": "r²SCAN+U", "program": "dft", "energy_above_hull_meV_per_atom": 34, "magnetic_order": "antiferromagnetic"}, "notes_on_the_results": {"notes": ["Two bands of one spin meet at the conduction bottom, to within 5 meV.", "The magnetic cell is twice as large as the crystal's primitive cell. That folds the bands, so the next band can be the same one, brought from another wavevector.", "The remaining notes are on the crystal's structure and ground state.", "The crystal lies 34 meV per atom above another structure of this formula, a measured one (COD 2102652) in space group R-3c."], "on_the_method": {"known_error": "We have no test on magnets or on bands as narrow as its holes', whose masses depend strongly on the functional and the U, and whose real carriers often hop as small polarons."}}, "run_times": {"this_property": ["r²SCAN+U single point with band energies, 3 runs (8 atoms, 7×7×7 k-mesh, spin-polarised): from 5 s (bands at 1 k-point) to 8 s (bands at 29 k-points) on 4 vCPUs, summing to 20 s.", "r²SCAN+U single point with band energies, 4 runs (8 atoms, 7×7×7 k-mesh, spin-polarised): from 5 s (bands at 244 k-points) to 15 s (bands at 320 k-points) on 16 vCPUs, summing to 40 s.", "BoltzTraP2, band interpolation and Boltzmann transport (8 atoms, 10 bands, 419 irreducible k-points): 26 s on 4 vCPUs (AMD EPYC).", "Together these used 14 vCPU-minutes."]}}